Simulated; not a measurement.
{"formula": "La2RhGa12", "space_group": "P4/nbm", "property": "orbital make-up of the electronic states", "method": {"name": "r²SCAN, with Löwdin's projections of the states", "program": "our DFT code", "known_error": "In our tests on 61 crystals, our DFT code and VASP agreed within 0.05 eV on a centre and 1 point on a share nine times in ten, but another choice of orbitals often changes a share by 10 to 60% of itself, and typically moves a centre by 0.1 eV, or by 0.3 for an early metal's d and 0.7 for a metal's p."}, "notes": ["Our DFT code projects the states on free atoms' orbitals, made orthogonal by Löwdin's method, and our own script averages over energy, so counts and shares are approximate.", "A shell's centre is the mean energy of the middle 80% of its filled states, over all its element's atoms, and its marks are the means around their 10% and 90% points. Its count includes its share of the bonds, so a formally empty shell has one too.", "Energies are from the Fermi level, and states are counted down to −12 eV, or −17 for La 5d, Ga 4s and Ga 4p. A shell may have gaps between its marks, so its centre is a mean and needn't be a level. Weight in a distant band can pull a mark far out, and the centre too.", "Densities of states are of both spins, and are converged to about 5%, except beside narrow peaks and in dips. Those at the Fermi level are averaged over about 0.1 eV, so beside a steep edge they take in its tail.", "The rest of the states lies in shells that aren't named, such as most elements' outer s, or in no orbital, as between the atoms. Most metals' empty p shells aren't projected on, so their neighbours' counts and shares take in part of that weight.", "The d shell of La is wide enough to take in part of the neighbours' states, so its weight in the filled states and at the Fermi level can be too high.", "The f shell of La is empty in the free atom, so its count is mixed in from other states, and its weight in the filled states and at the Fermi level depends much on the projection."], "values": {"filled_shells": {"La 5d": {"electrons_per_atom": 2.2, "centre_eV": -2.63, "lower_mark_eV": -7.4, "upper_mark_eV": -0.6}, "La 4f": {"electrons_per_atom": 0.2, "centre_eV": -1.57, "lower_mark_eV": -4.9, "upper_mark_eV": -0.2}, "Rh 4d": {"electrons_per_atom": 8.4, "centre_eV": -2.76, "lower_mark_eV": -4.8, "upper_mark_eV": -1.3}, "Ga 4s": {"electrons_per_atom": 1.0, "centre_eV": -6.58, "lower_mark_eV": -9.7, "upper_mark_eV": -2.4}, "Ga 4p": {"electrons_per_atom": 2.0, "centre_eV": -3.51, "lower_mark_eV": -8.3, "upper_mark_eV": -0.8}}, "states_at_the_fermi_level_per_eV_per_atom": 0.18, "mean_states_per_eV_per_atom_in_ranges_from_the_fermi_level": {"−1.5 to 0 eV": 0.4, "−0.3 to 0 eV": 0.25, "0 to 0.3 eV": 0.22, "0 to 1.5 eV": 0.34}, "shares_at_the_fermi_level_percent": {"Ga 4p": 56, "La 5d": 18, "Ga 4s": 12, "Rh 4d": 6, "La 4f": 5, "the rest": 3}, "states_at_the_fermi_level_per_eV_per_atom_of_its_element": {"La 5d": 0.24, "La 4f": 0.075, "Rh 4d": 0.17, "Ga 4s": 0.027, "Ga 4p": 0.13}}, "structure": {"origin_choice": 2, "cell": {"a": 6.096, "c": 15.699}, "sites": [["La", "4h", 0.75, 0.25, 0.2432], ["Rh", "2c", 0.75, 0.25, 0], ["Ga", "4g", 0.25, 0.25, 0.1829], ["Ga", "4g", 0.25, 0.25, 0.3399], ["Ga", "8m", -0.0002, 0.0002, 0.0851], ["Ga", "8m", 0.0502, 0.9498, 0.4263]], "relaxed_in": "r²SCAN", "starting_structure": "a calculated one from the Alexandria database"}, "ground_state": {"method": "r²SCAN", "program": "our DFT code", "energy_above_hull_meV_per_atom": 3, "magnetic_order": "none"}, "notes_on_the_results": {"notes": ["Within 1.5 eV of the Fermi level the density of states, per eV and atom and averaged over about 0.1 eV, is highest (0.68) at the lower end of that range. Within 1.5 eV of the Fermi level it is lowest (0.18) at the Fermi level."]}, "run_times": {"this_property": ["Our DFT code, r²SCAN single point with density of states (30 atoms, 108 k-points, 605-point k-mesh for the density of states): 1.7 min on 16 vCPUs (Intel Xeon)."]}}